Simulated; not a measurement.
{"material": "amorphous Si₄₀K₂₇Al₂₀Ge₁₃ oxide", "family": "silicate glasses and oxynitrides", "design": {"base": "Si", "second": "Al", "second_percent": 20, "third": "Ge", "third_percent": 13, "fourth": "K", "fourth_percent": 27, "nitrogen": 0}, "nominal_atomic_percent": {"Al": 8.02, "Ge": 5.21, "K": 10.82, "O": 59.92, "Si": 16.03}, "method": "One cell of this glass, which learned potentials quenched from the melt and DFT then relaxed. One cell's values scatter about the glass's. Springs kept the hot anions from pairing. So fast a quench leaves more disorder than a real glass has, and the composition may really crystallise or unmix. VASP then calculated the cells in r²SCAN+rVV10 at one k-point, without spin. A cell counts as relaxed if no force is over 0.15 eV/Å. A learned potential proposes how the ions follow a strain or a field, and directions in which it slides are pinned. That can leave one cell's modulus a fifth too high. The moduli are Voigt's averages, an upper bound. Neighbours are counted within 1.32 times the cation's usual distance to its three nearest anions, and their means are over the cations. The mean bond length averages each kind of bond's median. The formation energy is from the elements' crystals and molecules, whose runs had their own cutoff and k-meshes, with no correction. The electrons' responses are plain r²SCAN's. The spectrum is of independent electrons on a finer mesh, with the empty bands raised by HSE06's shift. Tauc's line is fitted where α is 30,000 to 200,000 per cm, and no gap is given where it ends well below the cells' lowest transitions. The index is at 633 nm, from ε∞ in a finite field, with that spectrum's dispersion.", "check_against_measurements": {"summary": "Against measurements on dense films and bulk glasses of oxides and oxynitrides, this method's mean error, and its root-mean-square error in a change, were: density 1% low and 5% (45 cases); Young's modulus 18% low and 21% (29 cases); index 1% high and 3% (34 cases); dielectric constant κ 3% low and 37% (76 cases); Tauc gap 13% low and 23% (31 cases, and 1 with no value). Over amorphous materials of all sorts, they were 1% high and 2% for 50 bond lengths, and 1% high and 13% for 53 coordination numbers. No formation energy or thermal conductivity was compared.", "properties": {"density": {"bar": "met", "least_change_taken_as_resolved": "12%"}, "Young's modulus": {"bar": "missed, with an error in a change of 21% (23% among films), against a bar of 11% and 64% for predicting no change", "least_change_taken_as_resolved": "26%"}, "refractive index": {"bar": "missed, with an error in a change of 4.1% among films, against a bar of 3.5% and 19% for predicting no change", "least_change_taken_as_resolved": "7%"}, "dielectric constant κ": {"bar": "missed, with an error in a change of 37% (45% among films), against a bar of 15% and 90% for predicting no change", "least_change_taken_as_resolved": "57%"}, "Tauc gap": {"bar": "missed, with an error in a change of 23%, against a bar of 9% and 39% for predicting no change", "least_change_taken_as_resolved": "26%"}, "mean bond length": {"bar": "missed, with an error in a change of 2.7% among films, against a bar of 2% and 22% for predicting no change", "least_change_taken_as_resolved": "4%"}, "mean coordination number": {"bar": "missed, with an error in a change of 13% (15% among films), against a bar of 10% and 69% for predicting no change", "least_change_taken_as_resolved": "17%"}}}, "atoms_in_the_cell": {"Al": 8, "Ge": 5, "K": 10, "O": 59, "Si": 16}, "density_g_per_cm3": 2.487, "youngs_modulus_gpa": 50.077, "mean_coordination": 4.795, "mean_bond_length_angstrom": 2.154, "formation_energy_ev_per_atom": -2.743, "static_dielectric_constant": 5.536, "refractive_index": 1.501, "tauc_gap_ev": 5.456, "bulk_modulus_gpa": 29.153, "shear_modulus_gpa": 20.63, "electronic_dielectric_constant": 2.224, "hse06_gap_between_levels_at_gamma_ev": 4.962, "failures": [], "structure_from_the_learned_potential": {"cubic_cell_side_angstrom": 11.666, "positions_angstrom": {"Al": [[5.577, 10.225, 1.435], [10.807, 5.61, 2.204], [7.3, 5.668, 6.977], [3.178, 7.363, 8.618], [1.084, 7.796, 1.5], [9.472, 3.617, 8.437], [4.038, 11.583, 11.44], [5.934, 7.019, 2.256]], "Ge": [[1.52, 4.192, 3.749], [10.72, 11.499, 6.715], [6.704, 2.739, 7.295], [5.686, 9.035, 10.045], [8.628, 1.615, 5.125]], "K": [[0.782, 1.657, 9.982], [10.244, 2.248, 1.724], [7.182, 0.451, 9.721], [0.238, 7.172, 5.517], [9.05, 8.542, 1.645], [5.099, 2.198, 3.013], [2.383, 11.523, 7.199], [1.669, 1.024, 3.737], [0.091, 8.997, 9.62], [3.509, 3.778, 6.314]], "O": [[6.35, 11.097, 4.583], [4.457, 9.867, 6.115], [11.323, 11.251, 8.266], [10.462, 5.099, 0.561], [4.629, 0.054, 1.394], [9.087, 0.455, 6.361], [6.589, 6.001, 0.978], [3.94, 0.608, 5.04], [8.702, 10.055, 4.032], [10.216, 3.625, 10.016], [0.086, 1.117, 5.933], [9.38, 5.637, 3.193], [2.367, 11.104, 11.428], [10.66, 9.929, 5.802], [8.34, 6.098, 10.637], [11.42, 7.227, 2.403], [4.46, 0.994, 10.168], [4.807, 3.467, 9.428], [7.264, 7.233, 3.402], [5.477, 1.614, 7.832], [7.133, 2.331, 5.618], [4.526, 6.134, 2.881], [9.438, 7.725, 4.866], [8.757, 5.312, 8.142], [8.978, 7.948, 8.707], [1.873, 10.557, 2.411], [0.681, 9.243, 0.602], [8.086, 2.568, 8.345], [7.182, 10.719, 2.012], [2.559, 8.23, 7.205], [8.209, 9.343, 6.587], [2.154, 9.471, 4.905], [10.677, 3.214, 7.269], [7.996, 5.615, 5.427], [2.835, 2.043, 8.295], [3.91, 5.8, 8.298], [0.765, 3.66, 5.336], [6.824, 9.61, 8.78], [5.901, 5.693, 10.032], [0.132, 0.279, 0.946], [0.177, 4.259, 2.688], [8.251, 0.918, 3.549], [5.41, 10.347, 11.175], [1.846, 6.995, 9.682], [2.535, 8.051, 2.759], [4.22, 8.517, 9.388], [10.687, 6.206, 9.74], [3.852, 7.504, 5.003], [5.406, 8.548, 1.669], [9.994, 2.653, 4.762], [2.075, 5.852, 4.143], [6.164, 4.371, 7.159], [4.243, 10.071, 3.535], [2.874, 3.229, 3.538], [0.904, 4.654, 10.626], [1.755, 6.511, 0.618], [6.794, 7.245, 7.499], [3.455, 5.189, 10.816], [6.762, 8.011, 10.931]], "Si": [[7.564, 11.083, 3.51], [9.153, 6.442, 9.3], [1.193, 10.785, 0.857], [2.713, 9.603, 3.355], [6.82, 6.395, 11.138], [4.503, 5.028, 9.59], [1.992, 5.875, 10.851], [4.264, 2.017, 8.942], [8.462, 6.496, 4.18], [7.652, 8.537, 7.868], [3.306, 8.738, 5.891], [10.962, 4.877, 10.734], [11.233, 2.709, 5.864], [3.32, 6.765, 3.65], [4.755, 10.954, 4.873], [9.232, 9.261, 5.334]]}}, "structure_relaxed_by_dft": {"cubic_cell_side_angstrom": 11.642, "positions_angstrom": {"Al": [[5.546, 10.205, 1.434], [10.758, 5.608, 2.207], [7.27, 5.65, 6.952], [3.173, 7.332, 8.622], [1.088, 7.762, 1.519], [9.459, 3.604, 8.4], [4.011, 11.553, 11.424], [5.915, 7.031, 2.252]], "Ge": [[1.519, 4.159, 3.698], [10.687, 11.453, 6.709], [6.67, 2.726, 7.265], [5.687, 9.016, 10.043], [8.602, 1.604, 5.11]], "K": [[0.772, 1.677, 9.977], [10.221, 2.226, 1.768], [7.182, 0.449, 9.682], [0.284, 7.357, 5.302], [9.054, 8.521, 1.598], [5.125, 2.217, 3.007], [2.401, 11.56, 7.188], [1.695, 1.002, 3.745], [0.099, 8.949, 9.57], [3.46, 3.826, 6.308]], "O": [[6.366, 11.07, 4.582], [4.472, 9.855, 6.121], [11.279, 11.223, 8.271], [10.436, 5.14, 0.552], [4.588, 0.049, 1.408], [9.049, 0.432, 6.345], [6.618, 6.02, 0.996], [3.963, 0.63, 5.048], [8.707, 10.022, 3.997], [10.174, 3.633, 9.99], [0.08, 1.079, 5.906], [9.306, 5.649, 3.145], [2.344, 11.057, 11.404], [10.639, 9.884, 5.787], [8.331, 6.079, 10.59], [11.408, 7.211, 2.45], [4.415, 0.984, 10.149], [4.87, 3.452, 9.46], [7.224, 7.282, 3.407], [5.449, 1.6, 7.822], [7.096, 2.322, 5.585], [4.54, 6.112, 2.888], [9.397, 7.688, 4.874], [8.742, 5.299, 8.093], [8.954, 7.941, 8.665], [1.865, 10.509, 2.402], [0.665, 9.188, 0.601], [8.074, 2.558, 8.293], [7.158, 10.677, 1.996], [2.57, 8.221, 7.219], [8.166, 9.342, 6.555], [2.168, 9.47, 4.912], [10.688, 3.185, 7.261], [7.924, 5.58, 5.385], [2.825, 2.131, 8.296], [3.891, 5.76, 8.306], [0.802, 3.581, 5.289], [6.794, 9.597, 8.753], [5.875, 5.736, 10.035], [0.092, 0.243, 0.951], [0.136, 4.253, 2.687], [8.249, 0.911, 3.521], [5.401, 10.34, 11.157], [1.856, 6.963, 9.702], [2.533, 8.021, 2.78], [4.22, 8.461, 9.415], [10.672, 6.209, 9.707], [3.844, 7.488, 5.007], [5.324, 8.528, 1.644], [9.969, 2.652, 4.758], [2.092, 5.806, 4.14], [6.126, 4.362, 7.147], [4.255, 10.056, 3.543], [2.859, 3.197, 3.403], [0.896, 4.631, 10.618], [1.767, 6.461, 0.667], [6.765, 7.226, 7.473], [3.453, 5.135, 10.828], [6.809, 8.031, 10.928]], "Si": [[7.563, 11.051, 3.49], [9.137, 6.432, 9.251], [1.17, 10.734, 0.857], [2.727, 9.582, 3.354], [6.833, 6.408, 11.127], [4.508, 5.007, 9.601], [1.997, 5.835, 10.865], [4.257, 2.035, 8.941], [8.408, 6.492, 4.165], [7.619, 8.526, 7.834], [3.317, 8.729, 5.904], [10.932, 4.88, 10.706], [11.225, 2.676, 5.844], [3.325, 6.737, 3.653], [4.771, 10.944, 4.879], [9.203, 9.232, 5.316]]}}, "run_times": ["melt and quench on the learned potential PET-MAD-S 1.6 (with VASP's single points, to correct its pressure), 6 runs (98 to 102 atoms): 7,031 to 13,603 s each on 4 vCPUs (AMD EPYC).", "r²SCAN+rVV10 relaxation in VASP, 6 runs (98 to 102 atoms): 646 to 3,262 s each on 16 vCPUs (AMD EPYC, Intel Xeon).", "r²SCAN response to a field in VASP, 4 runs (98 to 101 atoms): 987 to 2,969 s each on 16 vCPUs (AMD EPYC, Intel Xeon).", "r²SCAN+rVV10 force constants in VASP, 4 runs (98 to 101 atoms): 1,058 to 1,993 s each on 16 vCPUs (AMD EPYC).", "r²SCAN+rVV10 elastic constants in VASP, 6 runs (98 to 102 atoms): 2,205 to 3,035 s each on 16 vCPUs (AMD EPYC, Intel Xeon).", "HSE06 levels in VASP, 4 runs (98 to 101 atoms): 167 to 302 s each on 16 vCPUs (AMD EPYC, Intel Xeon).", "r²SCAN optical spectrum in VASP, 4 runs (98 to 101 atoms): 631 to 1,418 s each on 16 vCPUs (AMD EPYC)."]}